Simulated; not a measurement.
{"formula": "Sc2MgCo2", "space_group": "P4/m", "property": "plasma frequency and Fermi velocity", "method": {"name": "r²SCAN", "program": "The DFT code and BoltzTraP2 26.3.1", "known_error": "In our tests on 28 metals, its plasma frequencies missed the measured ones by 13% in the median and were mostly too high, most of all in the magnets Fe and FeSn, at 1.7 and 2.6 times the measured."}, "notes": ["BoltzTraP2 interpolated the bands from 1162 irreducible k-points. The sums over the Fermi surface are at 300 K, without spin–orbit coupling. The plasma frequency is Drude's, unscreened. All electrons are taken to have one mean free path λ, which isn't calculated. Correlations that make electrons heavier are left out.", "These are the figures of the magnetic order that is given, and can change much with that order.", "The remaining notes are on the crystal's structure and ground state.", "r²SCAN puts the magnetic metals Cr, Fe and Co too low in energy beside many of their compounds, so one that has been made can seem unstable, most of all where that element is among its competing phases.", "r²SCAN can give a metal moments that are too large, or that the real one lacks, and can choose the wrong order."], "values": {"plasma_frequency_eV": 3.05, "rms_fermi_velocity_1e5_m_per_s": 4.17, "resistivity_times_mean_free_path_1e-16_ohm_m2": 26.1, "lowest_plasma_frequency_eV": 2.95, "highest_plasma_frequency_eV": 3.1, "resistivity_times_mean_free_path_along_best_axis_1e-16_ohm_m2": 25.6, "resistivity_times_mean_free_path_along_worst_axis_1e-16_ohm_m2": 26.4, "spin_polarisation_of_current_percent": 92}, "structure": {"cell": {"a": 7.209, "c": 3.342}, "sites": [["Sc", "4j", 0.1437, 0.3364, 0], ["Mg", "1b", 0, 0, 0.5], ["Mg", "1d", 0.5, 0.5, 0.5], ["Co", "4k", 0.1554, 0.6223, 0.5]], "relaxed_in": "r²SCAN", "starting_structure": "a calculated one from the Alexandria database"}, "ground_state": {"method": "r²SCAN", "program": "dft", "energy_above_hull_meV_per_atom": 125, "magnetic_order": "ferromagnetic"}, "notes_on_the_results": {"notes": ["The plasma frequency is 3.10 eV in the ab plane and 2.95 along c, with a root mean square of 3.05.", "The resistivity times λ is 26.4 × 10⁻¹⁶ Ω m² in the ab plane and 25.6 along c, with a harmonic mean of 26.1.", "The mean plasma frequency is 2.99 eV for the majority spin and 0.61 eV for the minority spin, which add in squares. In these sums the two spins have 0.25 and 0.11 states per eV and atom, with root-mean-square velocities of 4.91 and 1.50 × 10⁵ m/s. With one relaxation time, the current's spin polarisation is 92%, in favour of the majority spin.", "The remaining notes are on the crystal's structure and ground state.", "The crystal's relaxation began in space group P4/mbm with 10 atoms in the primitive cell, and didn't keep that symmetry."]}, "run_times": {"this_property": ["r²SCAN single point with band energies, 8 runs (10 atoms, 500 k-points, spin-polarised): from 21 s (bands at 70 k-points) to 66 s (bands at 581 k-points) on 16 vCPUs (Intel Xeon), summing to 6.2 min.", "BoltzTraP2, band interpolation and Boltzmann transport, 4 runs (10 atoms, 14 bands): from 8 s (70 irreducible k-points) to 18 s (1,162 irreducible k-points) on 4 vCPUs (AMD EPYC), summing to 42 s.", "Together these used 1.7 vCPU-hours."]}}